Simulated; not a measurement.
{"formula": "Hg2PBr", "space_group": "Pmma", "property": "band gap", "method": {"name": "HSE06, without phonons or spin–orbit coupling, but for the values that name the coupling", "program": "dft", "known_error": "In our tests on 150 semiconductors to which it gave 1 to 4 eV, HSE06 missed the measured gap by 0.3 eV on average, and was up to about 1 eV too narrow in ionic ones."}, "notes": ["The change that spin–orbit coupling makes to the gap is from HSE06 made self-consistent with it.", "In our tests on 16 gaps under 4 eV, HSE06 with the coupling was 0.2 eV narrower than measured on average, and it can be 1 eV narrower in an ionic crystal.", "Coordinates of k are in the reciprocal axes of the conventional cell."], "values": {"band_gap_eV": 1.93, "gap_type": "indirect, but nearly direct", "valence_top_at": "zone-boundary point k = (0, 0, 0.5)", "conduction_bottom_at": "Γ", "least_direct_gap_eV": 1.95, "least_direct_gap_at": "Γ", "band_gap_with_spin_orbit_eV": 1.98, "gap_type_with_spin_orbit": "indirect", "least_direct_gap_with_spin_orbit_eV": 2.01}, "structure": {"cell": {"a": 7.15, "b": 4.548, "c": 7.005}, "sites": [["Hg", "2a", 0, 0, 0], ["Hg", "2f", 0.25, 0.5, 0.3573], ["P", "2e", 0.25, 0, 0.2309], ["Br", "2f", 0.25, 0.5, 0.7526]], "relaxed_in": "r²SCAN+rVV10", "starting_structure": "a calculated one from the Alexandria database"}, "ground_state": {"method": "r²SCAN+rVV10", "program": "dft", "energy_above_hull_meV_per_atom": 22, "band_gap_eV": 1.37, "band_gap_with_spin_orbit_eV": 1.42, "magnetic_order": "none"}, "run_times": {"this_property": ["HSE06 single point with band energies (8 atoms, 64 k-points, bands at 2 k-points): 37 s on 16 vCPUs (Intel Xeon).", "HSE06 single point (8 atoms, 16 k-points): 9 s on 16 vCPUs (Intel Xeon).", "HSE06+SOC single point (8 atoms, 16 k-points): 35 s on 16 vCPUs (Intel Xeon).", "Together these used 22 vCPU-minutes."]}}